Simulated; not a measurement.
{"formula": "CsO2", "space_group": "I4/mmm", "property": "relaxed structure and ground state", "method": {"name": "revPBE+D3", "program": "dft", "in_general": "The crystal is relaxed with density functional theory in a plane-wave PAW code, using revPBE+D3, with spin. That is revPBE, a GGA functional, with the D3(BJ) correction for dispersion forces. DFT starts from a learned potential's guess (PET-MAD or PET-OMat) where that lies near the starting structure, and from the starting structure too where the guess goes far. A few collinear magnetic orders are tried wherever a moment survives, and the relaxation keeps the starting symmetry unless such an order lowers it. All this is at 0 K, for perfectly ordered crystals, without zero-point energy, spin–orbit coupling or a Hubbard U.", "caveats": ["The ground state's runs didn't search the filling of the open d or f shell, so a state of lower energy, perhaps with a gap, may have been missed."]}, "values": {"volume_Å3_per_atom": 25.04, "density_g_per_cm3": 3.64, "formation_energy_eV_per_atom": -0.891, "band_gap_eV": 0.0, "magnetic_order": "ferromagnetic", "net_spin_moment_μB_per_formula_unit": 1.0, "largest_atomic_spin_moment_μB": 0.32}, "structure": {"cell": {"a": 4.497, "c": 7.431}, "sites": [["Cs", "2a", 0, 0, 0], ["O", "4e", 0, 0, 0.4094]], "relaxed_in": "revPBE+D3", "starting_structure": "a calculated one from the Materials Project", "before_relaxation": {"space_group": "I4/mmm", "cell": {"a": 4.366, "c": 7.254}, "sites": [["Cs", "2a", 0, 0, 0], ["O", "4e", 0, 0, 0.4077]]}}, "notes_on_the_results": {"notes": ["Relaxed CsO₂: space group I4/mmm, 3 atoms in the primitive cell, 25.04 Å³ per atom, 3.64 g/cm³", "Neighbours: Cs has 10 O (2 at 3.04 and 8 at 3.25 Å). O has 1 O at 1.35 Å and 5 Cs (1 at 3.04 and 4 at 3.25 Å).", "Formation energy: −0.891 eV per atom, from bcc Cs (space group Im-3m) and O₂ molecules.", "Magnetism: ferromagnetic, with a net moment of 1.00 μB per formula unit (μ₀M = 0.155 T). The moments within atomic spheres, whose radii are about 0.4 of each atom's shortest bond and so grow with it, are O 0.32 μB.", "No state is clearly lower than this one, of those found from six collinear starts. On the structure relaxed from parallel spins, rougher runs with fewer k-points give the states these energies in meV per O, by the share of O–O pairs that are opposed: parallel, 0; half at 3.96 Å and all at 4.50 Å, +13.6; half at 3.96 Å and half at 4.50 Å, +14.6; all at 3.96 Å and none at 4.50 Å, +37. The list leaves out further states, from +56 up.", "Band gap (revPBE+D3): none, so it is a metal. The density of states at the Fermi level, averaged over about 0.1 eV, is 1.45 per eV per atom. Its spin polarisation is 100%, in favour of the minority spin. It is a half-metal: the majority spin has a gap of 4.42 eV, with the Fermi level 0.86 eV above the gap's lower edge. But its O₂ or O₃ groups have unpaired electrons, which revPBE+D3 spreads into a band. The superoxides of K, Rb and Cs are really insulators (Kováčik et al., 2012, arXiv:1206.1423), and this crystal may well be one too."]}, "run_times": {"this_calculation": ["revPBE+D3 single point, 9 runs: from 1 s (3 atoms, 245 k-points, light settings) to 28 s (6 atoms, 128 k-points, spin-polarised, light settings) on 4 vCPUs (Intel Xeon), summing to 63 s.", "revPBE+D3 single point, 3 runs (spin-polarised): from 9 s (12 atoms, 128 k-points, light settings) to 93 s (6 atoms, 1,728 k-points) on 16 vCPUs (AMD EPYC), summing to 2.1 min.", "revPBE+D3 relaxation (3 atoms, 600 k-points, spin-polarised, 5 steps): 24 s on 4 vCPUs (Intel Xeon).", "revPBE+D3 relaxation, 4 runs (spin-polarised): from 11 s (3 atoms, 3,456 k-points, 4 steps) to 1.7 min (6 atoms, 1,728 k-points, 8 steps) on 16 vCPUs (AMD EPYC), summing to 2.5 min.", "revPBE+D3 single point with band energies, 3 runs (3 atoms, 3,456 k-points, spin-polarised): from 24 s (bands at 19 k-points) to 30 s (bands at 307 k-points) on 4 vCPUs (Intel Xeon), summing to 82 s.", "s-dftd3, D3 dispersion energies at several volumes (3 atoms): 1 s on 4 vCPUs (Intel Xeon).", "Together these used 85 vCPU-minutes."]}}